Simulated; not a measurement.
{"formula": "Co5Pt", "space_group": "P4/mmm", "property": "magnetic ground state among collinear orders", "method": {"name": "r²SCAN", "program": "dft", "known_error": "On metals of V to Ni other than oxides and halides in our tests, it told rightly whether a magnet has a net moment or is an antiferromagnet in 82 of 96, made strong magnets' net moments 14% too large on average, and gave moments to 13 of 22 that have no magnetic order. Its competing phases and elements may have used any of our builds. Put on one zero, their energies agreed within 0.13 meV per atom in nine of ten, but about one magnetic run in fifty ended in another state."}, "notes": ["The moments are spins alone, and a site's is that within a sphere whose radius is about 0.4 of its atom's shortest bond.", "A label such as Co1 counts that element's sites, in the structure's order.", "The values with spin–orbit coupling rest on a further run, with no atom moved and the spins started along c. All the others leave it out.", "Moments that are too large can reverse the polarisation's sign, as they do in iron.", "r²SCAN puts the magnetic metals Cr, Fe and Co too low in energy beside many of their compounds, so one that has been made can seem unstable, most of all where that element is among its competing phases.", "In our tests r²SCAN made most magnetic metals' net moments too large, a few by over half. A weak moment can be several times too large, and even a large one may not be real."], "caution": "Some of these results are doubtful; see the notes after them.", "structure": {"cell": {"a": 2.612, "c": 10.304}, "sites": [["Co", "1a", 0, 0, 0], ["Co", "2g", 0, 0, 0.3145], ["Co", "2h", 0.5, 0.5, 0.1579], ["Pt", "1d", 0.5, 0.5, 0.5]], "relaxed_in": "r²SCAN", "starting_structure": "a calculated one from the Alexandria database"}, "values": {"magnetic_order": "ferromagnetic", "kind_of_order_is_decided_in_this_method": true, "net_moment_μB_per_formula_unit": 9.81, "magnetisation_T": 1.63, "site_moments_μB": {"Co1": 2.0, "Co2": 2.09, "Co3": 1.95, "Pt": 0.32}, "spin_polarisation_at_fermi_level_percent": -65, "with_spin_orbit": {"sizes_of_spin_moments_μB": {"Co": {"from": 1.95, "to": 2.08}, "Pt": 0.31}, "net_spin_moment_μB_per_formula_unit": 9.75}, "without_it_on_the_same_k_points": {"sizes_of_spin_moments_μB": {"Co": {"from": 1.95, "to": 2.08}, "Pt": 0.31}, "net_spin_moment_μB_per_formula_unit": 9.77}, "list_of_orders": [{"order": "parallel spins", "energy_meV_per_magnetic_atom": 0}, {"order": "spins opposed in none of the Co2–Co3 pairs at 2.46 Å, none of the Co1–Co3 pairs at 2.46 Å and all of the Co2–Co2 pairs at 3.84 Å", "energy_meV_per_magnetic_atom": 12.5}, {"order": "spins opposed in none of the Co2–Co3 pairs at 2.46 Å, half of the Co1–Co3 pairs at 2.46 Å and all of the Co2–Co2 pairs at 3.84 Å", "energy_meV_per_magnetic_atom": 110}, {"order": "spins opposed in all of the Co2–Co3 pairs at 2.46 Å, none of the Co1–Co3 pairs at 2.46 Å and none of the Co2–Co2 pairs at 3.84 Å", "energy_meV_per_magnetic_atom": 203}]}, "ground_state": {"method": "r²SCAN", "program": "dft", "energy_above_hull_meV_per_atom": 73}, "notes_on_the_results": {"notes": ["By their coarse meshes of k-points, the list's energies can be several meV off.", "The polarisation is averaged over about 0.1 eV, and is negative since it favours the minority spin.", "Another structure of this formula, one from Alexandria in space group P-62m, lies 26 meV per atom below the crystal.", "This is the lowest state found from 28 collinear starts. The list's distances and energies, per Co, are from rougher runs with fewer k-points, on the structure relaxed from parallel spins. With the two compared states relaxed and with the full k-points, the best other state lies 13.0 meV per Co higher. The list leaves out further states, from +177 up."]}}